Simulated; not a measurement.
{"formula": "Sr6Te3Se2S", "space_group": "C2/m", "property": "dielectric response", "method": {"name": "r²SCAN perturbation theory for the field, and r²SCAN+rVV10 finite displacements for the vibrations, at 0 K", "program": "dft", "known_error": "In our tests against measurements, in r²SCAN, electronic permittivities of main-group and closed-shell compounds were typically 4% too high (65 crystals), and static ones under 20 were 4% off (85, mostly measured at room temperature)."}, "notes": ["The indices and the reflectance, at normal incidence, hold well below the gap and above the vibrations, and the polarisability is by Clausius and Mossotti's relation. A single permittivity is a mean over directions, and the single index and the reflectance follow from the mean electronic permittivity. The principal indices are listed lowest first, and the birefringence is their spread.", "Tensors have x along a and y in the plane of a and b, and a Born tensor is that of the atom at its site's listed position, with a row for each direction of the field. An element's sites are numbered in the structure's order.", "The listed frequencies are harmonic, at Γ and transverse, with each degenerate set given once. Stability away from Γ wasn't calculated.", "The values leave out spin–orbit coupling.", "The remaining notes are on the crystal's structure and ground state.", "The gap in r²SCAN+rVV10 is typically 20 to 30% too narrow, by our tests.", "With spin–orbit coupling a gap in r²SCAN+rVV10 is usually too narrow, so it needn't be nearer the real one than the gap without."], "values": {"static_permittivity": 10.5, "electronic_permittivity": 5.05, "ionic_permittivity": 5.45, "refractive_index": 2.25, "principal_refractive_indices": [2.241, 2.25, 2.251], "birefringence": 0.01, "reflectance_below_the_gap": 0.148, "electronic_polarisability_Å3_per_formula_unit": 54.3, "static_permittivity_tensor": [[10.4, 0, 0], [0, 10.6, 0], [0, 0, 10.5]], "electronic_permittivity_tensor": [[5.04, 0, 0.02], [0, 5.07, 0], [0.02, 0, 5.05]], "born_charges_e": [{"site": "Sr1", "mean": 2.36, "tensor": [[2.33, 0, -0.03], [0, 2.36, 0], [-0.03, 0, 2.39]]}, {"site": "Sr2", "mean": 2.35, "tensor": [[2.36, 0, -0.01], [0, 2.34, 0], [0, 0, 2.35]]}, {"site": "Sr3", "mean": 2.37, "tensor": [[2.41, 0, 0], [0, 2.35, 0], [0, 0, 2.36]]}, {"site": "Te1", "mean": -2.25, "tensor": [[-2.29, 0, -0.01], [0, -2.22, 0], [-0.01, 0, -2.23]]}, {"site": "Te2", "mean": -2.25, "tensor": [[-2.23, 0, 0.02], [0, -2.25, 0], [0.03, 0, -2.26]]}, {"site": "Se", "mean": -2.43, "tensor": [[-2.42, 0, 0.01], [0, -2.43, 0], [0.01, 0, -2.44]]}, {"site": "S", "mean": -2.56, "tensor": [[-2.6, 0, 0.01], [0, -2.52, 0], [0.02, 0, -2.55]]}], "infrared_active_frequencies_cm-1": [54, 54, 72, 101, 104, 104, 111, 119, 123, 127, 130, 134, 137, 137, 147, 161, 185, 192], "permittivity_that_each_adds": [0.01, 0.01, 0.0, 0.0, 0.11, 0.14, 0.26, 0.31, 0.36, 0.32, 0.01, 0.96, 0.98, 0.84, 0.18, 0.48, 0.29, 0.21], "other_optical_frequencies_cm-1": [51, 52, 70, 91, 99, 103, 107, 118, 123, 127, 132, 138, 138, 156, 163], "highest_polar_longitudinal_frequency_cm-1": 218}, "structure": {"cell": {"a": 19.791, "b": 4.529, "c": 9.09, "beta": 103.54}, "sites": [["Sr", "4i", 0.1604, 0, 0.5901], ["Sr", "4i", 0.1699, 0, 0.0749], ["Sr", "4i", 0.4973, 0, 0.2646], ["Te", "2a", 0, 0, 0], ["Te", "4i", 0.3326, 0, 0.6657], ["Se", "4i", 0.334, 0, 0.1679], ["S", "2c", 0, 0, 0.5]], "relaxed_in": "r²SCAN+rVV10", "starting_structure": "a calculated one from the Alexandria database"}, "ground_state": {"method": "r²SCAN+rVV10", "program": "dft", "energy_above_hull_meV_per_atom": 27, "magnetic_order": "none"}, "notes_on_the_results": {"notes": ["Of the 5.45 that the ions add to the mean permittivity, 0.98 comes from the vibration at 137 cm⁻¹ (kinetic energy 51% Sr, 36% Se and 13% Te), 0.96 from that at 134 cm⁻¹ (50% Sr and 43% Se) and 0.84 from that at 137 cm⁻¹ (49% Sr, 41% Se and 10% Te). The lowest vibration that adds 0.1 or more is at 104 cm⁻¹ (54% Te, 29% Se and 15% Sr), and adds 0.11. The polar vibrations' mean frequency, weighted by what each adds and taken over inverse squares, is 134 cm⁻¹.", "The lowest optical vibration's kinetic energy is 45% Sr, 38% Te and 17% Se, and the highest one's 85% S and 10% Sr.", "The structure's symmetry forbids piezoelectricity."]}, "run_times": {"this_property": ["r²SCAN+rVV10 finite-difference Γ-point phonons with their ground state (12 atoms, 36 k-points): 2.6 min on 16 vCPUs (Intel Xeon).", "r²SCAN DFPT permittivity and Born charges with their ground state (12 atoms, 36 k-points, further k-points of its own for the field's response): 72 s on 16 vCPUs (AMD EPYC).", "Together these used 61 vCPU-minutes."]}}